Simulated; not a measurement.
{"formula": "Ta4Ru5Zn", "space_group": "P4/mmm", "property": "orbital make-up of the electronic states", "method": {"name": "r²SCAN, with Löwdin's projections of the states", "program": "our DFT code", "known_error": "In our tests on 61 crystals, our DFT code and VASP agreed within 0.05 eV on a centre and 1 point on a share nine times in ten, but another choice of orbitals often changes a share by 10 to 60% of itself, and typically moves a centre by 0.1 eV, or by 0.3 for an early metal's d and 0.7 for a metal's p."}, "notes": ["Our DFT code projects the states on free atoms' orbitals, made orthogonal by Löwdin's method, and our own script averages over energy, so counts and shares are approximate.", "A shell's centre is the mean energy of the middle 80% of its filled states, over all its element's atoms, and its marks are the means around their 10% and 90% points. Its count includes its share of the bonds, so a formally empty shell has one too.", "In our tests against measurement (in arXiv:1505.05245 and arXiv:2007.11150), r²SCAN put the d states of Zn and Cd 1.6 to 3.2 eV too high.", "Energies are from the Fermi level, and states are counted down to −12 eV, or −17 for Ta 5d and Zn 3d. A shell may have gaps between its marks, so its centre is a mean and needn't be a level. Weight in a distant band can pull a mark far out, and the centre too.", "Densities of states are of both spins, and are converged to about 5%, except beside narrow peaks and in dips. Those at the Fermi level are averaged over about 0.1 eV, so beside a steep edge they take in its tail.", "The rest of the states lies in shells that aren't named, such as most elements' outer s, or in no orbital, as between the atoms. Most metals' empty p shells aren't projected on, so their neighbours' counts and shares take in part of that weight.", "These states are calculated without spin–orbit coupling, which would split Ta 5d.", "The remaining notes are on the crystal's structure and ground state.", "The magnetic orders were compared without spin–orbit coupling, which is strong on Ru, and can change which is lowest."], "caution": "The crystal's structure or ground state is in some doubt; see the notes after the results.", "values": {"filled_shells": {"Ta 5d": {"electrons_per_atom": 3.8, "centre_eV": -3.79, "lower_mark_eV": -5.8, "upper_mark_eV": -1.3}, "Ru 4d": {"electrons_per_atom": 7.4, "centre_eV": -3.48, "lower_mark_eV": -5.6, "upper_mark_eV": -1.5}, "Zn 3d": {"electrons_per_atom": 10.0, "centre_eV": -7.49, "lower_mark_eV": -7.7, "upper_mark_eV": -6.7}}, "states_at_the_fermi_level_per_eV_per_atom": 0.62, "mean_states_per_eV_per_atom_in_ranges_from_the_fermi_level": {"−1.5 to 0 eV": 0.36, "−0.3 to 0 eV": 0.47, "0 to 0.3 eV": 0.95, "0 to 1.5 eV": 1.19}, "shares_at_the_fermi_level_percent": {"Ru 4d": 47, "Ta 5d": 46, "the rest": 7}, "states_at_the_fermi_level_per_eV_per_atom_of_its_element": {"Ta 5d": 0.71, "Ru 4d": 0.57, "Zn 3d": 0.006}}, "structure": {"cell": {"a": 3.16, "c": 15.322}, "sites": [["Ta", "2g", 0, 0, 0.1023], ["Ta", "2g", 0, 0, 0.3114], ["Ru", "1c", 0.5, 0.5, 0], ["Ru", "2h", 0.5, 0.5, 0.204], ["Ru", "2h", 0.5, 0.5, 0.402], ["Zn", "1b", 0, 0, 0.5]], "relaxed_in": "r²SCAN", "starting_structure": "a calculated one from the Open Quantum Materials Database"}, "ground_state": {"method": "r²SCAN", "program": "our DFT code", "energy_above_hull_meV_per_atom": 46, "magnetic_order": "ferromagnetic", "kind_of_order_is_decided_in_this_method": false}, "notes_on_the_results": {"notes": ["Within 1.5 eV of the Fermi level the density of states, per eV and atom and averaged over about 0.1 eV, is highest (1.39) at +0.45 eV. Within 1.5 eV of the Fermi level it is lowest (0.24) at −0.75 eV.", "The remaining notes are on the crystal's structure and ground state.", "The magnetic order is undecided, since the lowest states are too close to rank with confidence. DFT often gives a metal weak moments that the real one lacks, so this one's may not be real."]}, "run_times": {"this_property": ["Our DFT code, r²SCAN single point with density of states (10 atoms, 363 k-points, 2,205-point k-mesh for the density of states, spin-polarised): 42 s on 16 vCPUs (AMD EPYC)."]}}